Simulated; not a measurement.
{"formula": "C12H10O2", "space_group": "P-1", "property": "effective masses", "method": {"name": "r²SCAN+rVV10 without spin–orbit coupling or phonons, as the bare bands' conductivity masses, averaged over each edge's carriers at 300 K", "program": "The DFT code and BoltzTraP2 26.3.1"}, "notes": ["A carrier's mass is the harmonic mean over directions.", "The distance to the next band is the least at one k-point, among the states within 0.1 eV of the edge.", "Coordinates of k are in the reciprocal axes of the conventional cell.", "The remaining notes are on the crystal's structure and ground state.", "In a crystal of molecules, the gap in r²SCAN+rVV10 was typically 35 to 45% narrower than by G₀W₀ in our tests."], "structure": {"cell": {"a": 6.522, "b": 7.251, "c": 9.47, "alpha": 95.62, "beta": 104, "gamma": 106.39}, "sites": [["C", "2i", 0.0239, 0.1024, 0.2353], ["C", "2i", 0.019, 0.1838, 0.3739], ["C", "2i", 0.0308, 0.6811, 0.3588], ["C", "2i", 0.0481, 0.6117, 0.2105], ["C", "2i", 0.1681, 0.0208, 0.8684], ["C", "2i", 0.176, 0.3769, 0.6238], ["C", "2i", 0.1873, 0.8635, 0.5969], ["C", "2i", 0.1928, 0.5124, 0.8708], ["C", "2i", 0.2284, 0.3179, 0.4854], ["C", "2i", 0.3267, 0.4961, 0.7615], ["C", "2i", 0.3712, 0.0647, 0.8353], ["C", "2i", 0.3814, 0.9847, 0.6992], ["H", "2i", 0.1085, 0.7369, 0.1586], ["H", "2i", 0.1677, 0.5307, 0.2181], ["H", "2i", 0.1832, 0.1409, 0.2106], ["H", "2i", 0.1615, 0.0854, 0.9747], ["H", "2i", 0.2072, 0.666, 0.8997], ["H", "2i", 0.2635, 0.4641, 0.972], ["H", "2i", 0.3015, 0.4446, 0.4389], ["H", "2i", 0.3561, 0.2447, 0.5078], ["H", "2i", 0.4641, 0.9837, 0.3311], ["H", "2i", 0.5205, 0.1619, 0.9153], ["O", "2i", 0.215, 0.7945, 0.4622], ["O", "2i", 0.4712, 0.4269, 0.212]], "relaxed_in": "r²SCAN+rVV10", "starting_structure": "a measured one from the Crystallography Open Database"}, "values": {"electron_mass_mₑ": 3.1, "electron_masses_by_direction_mₑ": {"at 17° from [111]": 1.9, "at 15° from a": 2.8, "at 26° from [110]": 10}, "electron_density_of_states_mass_mₑ": 4.6, "effective_density_of_conduction_states_at_300_K_per_cm3": 2.5e+20, "conduction_bottom_at": "near k = (−0.08, 0.3, 0.18)", "distance_to_the_next_conduction_band_eV": 0.07, "hole_mass_mₑ": 9.5, "hole_masses_by_direction_mₑ": {"at 11° from a": 6.9, "at 5° from [111]": 9.9, "at 12° from [01−1]": 15}, "hole_density_of_states_mass_mₑ": 8.8, "effective_density_of_valence_states_at_300_K_per_cm3": 6.5e+20, "valence_top_at": "near k = (0.03, −0.39, 0.14)", "distance_to_the_next_valence_band_eV": 0.18}, "ground_state": {"method": "r²SCAN+rVV10", "program": "dft", "energy_above_hull_meV_per_atom": 189, "magnetic_order": "none"}, "notes_on_the_results": {"notes": ["The remaining notes are on the crystal's structure and ground state.", "Its volume ends 7% smaller than in the measured structure from which it began. The calculation leaves out thermal and zero-point expansion."], "on_the_method": {"known_error": "We have no test on crystals of molecules or on bands as narrow as its electrons' and holes', whose masses depend strongly on the functional, and whose real carriers often hop as small polarons."}}, "run_times": {"this_property": ["r²SCAN+rVV10 single point with band energies, 6 runs (48 atoms, 24 k-points): from 6 s (bands at 2 k-points) to 28 s (bands at 320 k-points) on 16 vCPUs (AMD EPYC), summing to 1.9 min.", "BoltzTraP2, band interpolation and Boltzmann transport (48 atoms, 5 bands, 453 irreducible k-points): 6 s on 4 vCPUs (AMD EPYC).", "Together these used 31 vCPU-minutes."]}}